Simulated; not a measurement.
{"formula": "AgInTeSe", "space_group": "Cc", "property": "band gap's change with temperature", "method": {"name": "the non-adiabatic theory of Allen, Heine and Cardona, with r²SCAN's electrons and harmonic phonons from displaced atoms in a supercell", "program": "VASP 6.6.1, with our DFT code for the Born charges and the electronic permittivity; UPET 0.3.1 for the learned potentials; phonopy 4.13.0 to test the phonons; and our own scripts for the force constants, the longest polar waves and Fröhlich's estimate", "known_error": "In our tests on tetrahedral group IV, III–V and II–VI semiconductors, 12 slopes near 300 K were typically 12% off measurement, mostly too gentle, and 15 zero-point shifts 40% off (most against the values in Miglio et al., arXiv:2011.12765), mostly too large in size, but other crystals may err far more: in LiH the method missed nearly all of the gap's measured fall from 0 to 300 K."}, "notes": ["Each shift, and each change of the cell, is from the static crystal, whose atoms are at rest. A band edge's shift is positive upward in energy. The edges' wave vectors are the ground state's, and a real or warm crystal may order its valleys otherwise. Excitons, spin–orbit coupling and the phonons' anharmonicity are left out.", "The phonons were calculated in one supercell, of 64 atoms and with one wave vector for its electrons, and interpolated to a mesh of 16×16×14, with a correction for longer polar waves.", "The interpolation has the atoms' dipoles but not their quadrupoles, which overstates the piezoelectric coupling to sound, and can steepen the gap's fall by a few hundredths of a meV/K.", "With Te, spin–orbit coupling can change an edge and its shift.", "The vibrations are calculated without rVV10, in the cell that was relaxed with it.", "The real gap of some compounds of Ag widens with warming. If this is such a crystal, even the slope's sign may be wrong. After our tests, and with our DFT code, this method gave PbTe +0.03 meV/K in all and −0.08 at a fixed lattice, against a measured +0.3 to +0.5 (quoted in arXiv:1809.02643).", "Fröhlich's binding, αħω, is what the field of the polar phonons alone would give a carrier at its band edge, and is only for comparison. Its mass is the square of the mean of √m over directions and over the edge's bands, a polar phonon's energy from the edge.", "The remaining notes are on the crystal's structure and ground state.", "r²SCAN+rVV10 puts Cu's and Ag's filled d levels too high, so such a compound's gap is typically 0.6 to 1.1 eV too narrow, and can close.", "With spin–orbit coupling a gap in r²SCAN+rVV10 is usually too narrow, so it needn't be nearer the real one than the gap without."], "caution": "Some of these results are doubtful; see the notes after them.", "structure": {"cell": {"a": 8.888, "b": 8.899, "c": 7.527, "beta": 125.23}, "sites": [["Ag", "4a", 0, 0.1396, 0], ["In", "4a", 0.0198, 0.383, 0.4984], ["Te", "4a", 0.135, 0.1214, 0.7482], ["Se", "4a", 0.1362, 0.3796, 0.2495]], "relaxed_in": "r²SCAN+rVV10", "starting_structure": "a calculated one from the Open Quantum Materials Database"}, "values": {"slope_at_300_K_meV_per_K": null, "zero_point_shift_meV": null, "shift_at_300_K_meV": null, "change_from_0_to_300_K_meV": null, "band_gap_at_300_K_in_r²SCAN+rVV10_eV": null, "by_vibrations_at_a_fixed_lattice": {"slope_at_300_K_meV_per_K": 0.01, "zero_point_shift_meV": -21, "shift_at_300_K_meV": -11}, "valence_edge_at_a_fixed_lattice": {"at": "Γ", "slope_at_300_K_meV_per_K": -0.07, "zero_point_shift_meV": 10, "shift_at_300_K_meV": -14}, "conduction_edge_at_a_fixed_lattice": {"at": "Γ", "slope_at_300_K_meV_per_K": -0.06, "zero_point_shift_meV": -11, "shift_at_300_K_meV": -24}, "frohlich_coupling": {"hole": 0.34, "electron": 0.16}, "frohlich_binding_meV": {"hole": 7, "electron": 3}, "frohlich_mass_m_e": {"hole": 0.29, "electron": 0.063}, "mean_electronic_permittivity": 9.2, "mean_static_permittivity": 11.9, "mean_polar_phonon_meV": 22, "mean_phonon_meV": 14, "rms_displacement_along_one_axis_pm": {"Se": {"0 K": 4.7, "300 K": 14.1}, "Ag": {"0 K": 5.7, "300 K": 19.9}, "In": {"0 K": 4.5, "300 K": 13.7}, "Te": {"0 K": 4.4, "300 K": 14.2}}}, "ground_state": {"method": "r²SCAN+rVV10", "program": "our DFT code", "energy_above_hull_meV_per_atom": 7, "band_gap_eV": 0.44, "band_gap_with_spin_orbit_eV": 0.34, "magnetic_order": "none"}, "notes_on_the_results": {"notes": ["The thermal expansion is left out, since in the learned potential PET-OMAD, which relaxes the structure in place of DFT, some modes change so steeply with strain that the approximation fails by 300 K, as it does near a soft mode or in a very anharmonic crystal.", "Taken at face value it gives a mean linear coefficient of −0.6 × 10⁻⁶/K.", "Without the expansion there are no totals, and the values at a fixed lattice aren't those of a real crystal.", "Halving that mesh moves the shifts at 0 and 300 K by 8 and 1 meV, and the slope by 0.03 meV/K.", "Ag moves so far that anharmonicity, which is left out, probably matters at 300 K.", "In VASP's runs for the vibrations, the gap between the wave vectors of the ground state's edges is 0.46 eV before any shift."]}, "run_times": {"this_property": ["Our DFT code, r²SCAN single point (8 atoms, 180 k-points): 30 s on 4 vCPUs (AMD EPYC).", "Our DFT code, r²SCAN DFPT permittivity and Born charges with their ground state (8 atoms, 180 k-points, further k-points of its own for the field's response): 4.6 min on 16 vCPUs (AMD EPYC).", "The learned potential PET-OMAD, relaxation, and quasi-harmonic phonons in supercells (8-atom unit cell): 1.9 min on 4 vCPUs (AMD EPYC)."]}}